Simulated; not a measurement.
{"formula": "CaAu2Ge", "space_group": "Pnma", "property": "Mössbauer parameters", "of": {"nucleus": "197Au"}, "method": {"name": "r²SCAN", "program": "dft", "known_error": "Those of linear gold(I) were 11 to 38% too small, and those of square-planar gold(III) up to 1.9 mm/s off, most of all where the measured one is near zero."}, "notes": ["Spin–orbit coupling is left out, which can move the gradients at and beside Au. In our tests it moved some heavy elements' by next to nothing, and Bi's in Bi₂Se₃ by over half.", "Where the asymmetry is near 1, the signs and Vzz's axis say little.", "The line was fitted to shifts from −1.47 to +2.45 mm/s, so one outside that range may be further off."], "values": {"sites": {"Au1": {"isomer_shift_mm_per_s": null, "quadrupole_splitting_mm_per_s": 1.26, "Vzz_1e21_V_per_m2": 11.8, "asymmetry": 0.09, "Vzz_axis": "towards a neighbouring Ge"}, "Au2": {"isomer_shift_mm_per_s": null, "quadrupole_splitting_mm_per_s": 1.64, "Vzz_1e21_V_per_m2": 13.6, "asymmetry": 0.95, "Vzz_axis": "along b"}}}, "structure": {"cell": {"a": 6.921, "b": 4.505, "c": 10.356}, "sites": [["Ca", "4c", 0.2357, 0.25, 0.1627], ["Au", "4c", 0.2982, 0.25, 0.4572], ["Au", "4c", 0.4634, 0.25, 0.8839], ["Ge", "4c", 0.0838, 0.25, 0.8543]], "relaxed_in": "r²SCAN", "starting_structure": "a calculated one from the Alexandria database"}, "ground_state": {"method": "r²SCAN", "program": "dft", "energy_above_hull_meV_per_atom": 37, "magnetic_order": "none"}, "notes_on_the_results": {"notes": ["The parameters are for atoms at rest. Velocities are for the γ ray of 77.3 keV. The splitting has the sign of eQVzz, for the ground level's tabulated quadrupole moment Q of +547 mb (Stone, IAEA, INDC(NDS)-0833, 2021). A site's number counts its element's sites in the structure's order.", "At Au1 the isomer shift comes out as +3.13 mm/s.", "At Au2 the isomer shift comes out as +2.69 mm/s.", "By Löwdin's projections in the DFT code, Au1's d orbitals hold 9.62 electrons, and dxy + dx²−y² − (dxz + dyz)/2 − dz² is −0.03, with z along the axis of Vzz; Au2's d orbitals hold 9.66 electrons, and dxy + dx²−y² − (dxz + dyz)/2 − dz² is −0.05, with z along the axis of Vzz. These counts move charge from anions to cations, so they compare only between sites with like neighbours, and to about 0.03 electron. A positive imbalance makes Vzz more positive, but uneven p orbitals, which aren't counted, often outweigh it.", "The isomer shift is against a source in Pt, from the density at the nucleus by a straight line that is fitted to the measured shifts of 12 sites. It misses those by nearly a fifth of their range, so the shift isn't given as a value."]}, "run_times": {"this_property": ["r²SCAN single point with electric field gradients (16 atoms, 600 k-points): 2.4 min on 4 vCPUs (Intel Xeon).", "r²SCAN single point with electric field gradients on a coarser k-mesh as a check (16 atoms, 288 k-points): 1.7 min on 4 vCPUs (Intel Xeon).", "r²SCAN single point (16 atoms, 288 k-points): 58 s on 16 vCPUs (Intel Xeon).", "Together these used 32 vCPU-minutes."]}}